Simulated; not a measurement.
{"material": "amorphous B₇₅N₁₅Si₁₀ at 2.677 g/cm³", "nominal_atomic_percent": {"B": 75.0, "N": 15.0, "Si": 10.0}, "how_its_cells_were_made": "Learned potentials (NEPs) cooled 6 melts of about 100 atoms (starting temperature 3200 to 3800 K) at 7 to 33 K/ps, at the stated density. Of several coolings of each, the amorphous one of lowest energy was annealed by the learned potential PET-MAD. The amorphous ones were 6 from NEP89. VASP, in r²SCAN+rVV10 without spin, then relaxed each glass's atoms at 0 K. Springs hindered gas molecules from forming while it was hot. The density is an input. So fast a quench leaves far more dangling bonds than a real film has, and the composition may really crystallise or unmix.", "cell": "Number 4 of 6. One cell's values scatter about the glass's.", "atoms_in_the_cell": {"B": 75, "N": 15, "Si": 10}, "structure": {"method": "A learned potential's quench, last relaxed in r²SCAN+rVV10 by our DFT code.", "cubic_cell_side_angstrom": 9.312, "positions_angstrom": {"B": [[8.0, 0.06, 6.54], [7.07, 8.52, 0.03], [0.86, 8.24, 2.91], [7.7, 7.0, 2.46], [0.07, 4.05, 7.98], [5.21, 6.09, 0.2], [2.28, 0.41, 5.88], [3.86, 8.53, 2.22], [2.0, 8.87, 1.87], [2.89, 8.3, 4.95], [7.38, 3.01, 4.35], [2.43, 6.06, 7.48], [1.27, 5.15, 2.5], [7.77, 4.16, 1.81], [3.66, 2.72, 2.55], [2.33, 7.75, 0.45], [2.94, 5.12, 2.04], [9.01, 1.5, 0.25], [8.09, 8.39, 7.91], [5.7, 7.32, 4.61], [6.56, 7.15, 1.06], [2.17, 5.95, 9.15], [1.79, 4.46, 7.9], [6.0, 9.21, 8.06], [0.67, 8.02, 0.98], [2.68, 2.78, 5.09], [8.03, 7.65, 6.24], [8.08, 1.8, 6.46], [1.61, 7.52, 8.15], [6.47, 1.14, 6.76], [7.15, 2.29, 0.14], [8.59, 2.59, 8.14], [3.07, 8.71, 8.48], [1.11, 4.88, 4.2], [4.71, 0.78, 1.52], [4.56, 8.58, 7.38], [5.76, 1.3, 5.25], [5.72, 1.65, 8.3], [8.82, 9.01, 0.19], [0.04, 4.71, 1.35], [8.04, 5.95, 1.18], [3.21, 0.14, 0.82], [3.46, 1.94, 1.02], [5.2, 6.22, 5.76], [0.08, 3.78, 2.78], [6.92, 6.53, 5.6], [7.67, 0.64, 1.03], [3.14, 3.51, 7.66], [4.13, 1.01, 4.12], [1.47, 8.22, 5.93], [6.96, 2.65, 7.56], [0.14, 6.73, 1.94], [1.06, 6.61, 3.4], [3.69, 6.71, 2.66], [0.53, 5.5, 7.29], [2.96, 5.29, 5.24], [0.81, 4.91, 9.26], [7.09, 6.27, 9.04], [9.13, 8.61, 5.28], [9.21, 7.03, 7.54], [3.41, 6.37, 0.95], [8.62, 5.62, 8.48], [4.59, 5.16, 3.43], [4.05, 2.84, 8.99], [5.43, 6.51, 3.11], [0.27, 7.0, 5.79], [4.31, 7.7, 5.8], [1.79, 9.15, 7.43], [4.04, 0.11, 5.74], [2.52, 7.82, 3.38], [4.01, 1.98, 7.58], [6.05, 0.72, 0.42], [2.63, 6.81, 5.91], [3.35, 0.53, 7.3], [4.9, 7.19, 1.54]], "N": [[9.28, 9.15, 3.85], [4.47, 5.05, 5.02], [4.12, 4.14, 2.33], [3.47, 2.23, 3.88], [3.72, 2.97, 6.41], [8.4, 2.33, 5.1], [7.91, 4.08, 3.37], [4.68, 0.23, 2.98], [6.32, 3.91, 7.05], [2.11, 4.19, 4.95], [0.27, 6.04, 4.62], [6.0, 2.72, 4.59], [1.7, 1.65, 5.39], [0.65, 2.4, 2.83], [6.76, 3.43, 1.03]], "Si": [[1.41, 1.67, 1.41], [6.84, 5.51, 7.22], [0.17, 0.77, 7.79], [5.19, 3.64, 5.76], [7.82, 8.98, 2.74], [6.08, 9.13, 4.07], [7.81, 5.81, 4.02], [0.41, 1.59, 4.3], [5.16, 4.15, 0.75], [4.34, 6.57, 7.65]]}}, "density": {"method": "It's an input.", "g_per_cm3": 2.68}, "pressure": {"method": "The static pressure at that density, in r²SCAN+rVV10 by our DFT code.", "known_error": "It was within 1.5 GPa of VASP's in 19 films. It depends on the quench, and isn't a prediction of a deposited film's stress.", "gpa": 3.1}, "thermal_conductivity": {"method": "Calculated by the harmonic theory of Allen and Feldman, in r²SCAN+rVV10 without spin, by our plane-wave PAW DFT code. That relaxed the cell's atoms again at its volume, to 0.003 eV/Å, and found its force constants by perturbation theory, at 500 eV and the k-point (¼, ¼, ¼). They were interpolated to 4×4×4 wavevectors. The long-ranged forces of the Born charges are left out in this cell, where the filled and empty levels at that k-point, which may be a defect's, lie within 0.5 eV, and the levels there are smeared by 0.05 eV. A mode's diffusivity sums its couplings to the others by the heat flux, and we gave that sum's delta function a Gaussian's standard deviation of 2.1 meV, which is four spacings of the lower half of the modes. The modes have Bose–Einstein statistics, and the structure is frozen at every temperature. Anharmonicity, the long free paths of sound waves, any electrons' heat and a film's interfaces are left out.", "known_error": "It failed its check, and can read far too low. For 17 films of silicon nitride, silicon and carbon at room temperature, it gave a median 0.7 of the measured value, and 0.4 to 1.0 for eight in ten. It told them apart no better than one constant does. Hydrogenated silicon came out at a third of the measured value, and a bulk diamond-like carbon at under a tenth. Three carbon films read 0.8 to 1.5 at room temperature, and 0.4 to 0.9 at 100 K.", "cautions": ["Some of these results are doubtful; see the notes after them."], "at_300_k_w_per_m_k": 1.46, "along_x_y_and_z_at_300_k_w_per_m_k": [1.38, 1.47, 1.53], "by_temperature_w_per_m_k": {"100 K": 0.477, "150 K": 0.807, "200 K": 1.08, "250 K": 1.3, "300 K": 1.46, "400 K": 1.67, "500 K": 1.8, "600 K": 1.88}, "notes_on_the_results": {"cautions": ["In this cell, halving or doubling the Gaussian changes the value at 300 K by 11%.", "In this cell, halving or doubling the Gaussian changes the value at 100 K by 29%."]}}, "run_times": ["r²SCAN+rVV10 relaxation, perturbation theory and Allen–Feldman sums in our DFT code (100 atoms): 304 s on 16 vCPUs (AMD EPYC)."]}